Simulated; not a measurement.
{"formula": "RbCrSnTe3", "space_group": "P2_1/m", "property": "Mössbauer parameters", "of": {"nucleus": "119Sn"}, "method": {"name": "r²SCAN+rVV10", "program": "dft", "known_error": "In our tests its isomer shifts missed 27 measured ones by 0.12 mm/s on average, and its splittings were typically a quarter off, and too large for tin(II)."}, "notes": ["The parameters are for atoms at rest. Velocities are for the γ ray of 23.87 keV. The splitting has the sign of eQVzz, for the excited level's tabulated quadrupole moment Q of −132 mb (Stone, IAEA, INDC(NDS)-0833, 2021).", "The hyperfine field rests on the calculated magnetic order, leaves out its orbital and dipolar parts, and isn't given as a value. At Sb in Pd₂MnSb it was 15% too large (Phys. Rev. C 13, OSTI 7362589).", "The isomer shift is against CaSnO₃ or SnO₂, from the density at the nucleus by a straight line that is fitted to the measured shifts of 27 sites. How well it ranks similar crystals hasn't been tested.", "Spin–orbit coupling is left out, which can move the gradients at and beside Sn and Te. In our tests it moved some heavy elements' by next to nothing, and Bi's in Bi₂Se₃ by over half.", "The gradients are those of the magnetic state, whose order, uneven filling of the orbitals or slight distortion can give a site a gradient or an asymmetry that the structure's symmetry forbids.", "The remaining notes are on the crystal's structure and ground state.", "r²SCAN+rVV10 can choose the wrong magnetic order, or give one to a crystal that really has none."], "caution": "The crystal's structure or ground state is in some doubt; see the notes after the results.", "structure": {"cell": {"a": 9.271, "b": 4.195, "c": 11, "beta": 109.82}, "sites": [["Rb", "2e", 0.2078, 0.25, 0.2483], ["Cr", "2e", 0.6314, 0.25, 0.1539], ["Sn", "2e", 0.1306, 0.25, 0.5508], ["Te", "2e", 0.1514, 0.25, 0.813], ["Te", "2e", 0.5764, 0.25, 0.8956], ["Te", "2e", 0.6404, 0.25, 0.4168]], "relaxed_in": "r²SCAN+rVV10", "starting_structure": "a calculated one from the Alexandria database"}, "values": {"sites": {"Sn": {"isomer_shift_mm_per_s": 2.71, "quadrupole_splitting_mm_per_s": 0.75, "Vzz_1e21_V_per_m2": -9.02, "asymmetry": 0.08, "Vzz_axis": "at 45° to its shortest bond (to Te)", "contact_hyperfine_field_T": null}}}, "ground_state": {"method": "r²SCAN+rVV10", "program": "dft", "energy_above_hull_meV_per_atom": 22, "magnetic_order": "ferromagnetic", "kind_of_order_is_decided_in_this_method": false}, "notes_on_the_results": {"notes": ["At Sn the calculation gives a contact hyperfine field of −16.2 T, counted as positive along the crystal's net spin moment.", "By Löwdin's projections, Sn's valence shell holds 1.63 s and 2.29 p electrons, of which the p orbital along the axis of Vzz holds 0.83 electrons, and the two across it 0.73 each on average. These counts move charge from anions to cations, so they compare only between sites with like neighbours, and to about 0.03 electron. In our tests an imbalance of under 0.2 electron followed the gradient poorly. In a few test crystals an s electron was worth about +3.6 mm/s of shift, and a p electron −0.4.", "The remaining notes are on the crystal's structure and ground state.", "The magnetic order is undecided, since the lowest states are too close to rank with confidence.", "The gap depends on the order: in r²SCAN+rVV10 and on the same k-points, another state, with opposed spins and no net moment, has a gap that is 0.11 eV wider.", "Calculated moments can open a gap as narrow as this crystal's in one that is really a metal, as r²SCAN's do in TaSe₂, though a real gap may also be wider."]}, "run_times": {"this_property": ["r²SCAN+rVV10 single point with electric field gradients (12 atoms, 120 k-points, spin-polarised): 40 s on 16 vCPUs (Intel Xeon).", "r²SCAN+rVV10 single point (12 atoms, 120 k-points, spin-polarised): 75 s on 16 vCPUs (Intel Xeon).", "Together these used 31 vCPU-minutes."]}}